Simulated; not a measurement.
{"subject": "Diffusion of one Cr adatom at an A step (with a square microfacet) of Cu(111)", "series": ["Adatoms at an A step (with a square microfacet) of Cu(111), in which the adatom changes", "Cr adatoms at an A step (with a square microfacet) of metals' close-packed faces, in which the substrate's metal changes"], "substrate": "The cell has Cu₈₀ and one adatom, in 10.07 × 10.38 Å at 90°, and is 23.7 Å high. It was cut from the fcc crystal (a = 3.561 Å in r²SCAN+rVV10), with close-packed rows along x, and its lowest 40 atoms are held. The slab is the vicinal (3 2 2) face, whose straight steps have no kinks and lie only four or five rows apart. The clean slab was relaxed in each semilocal method, also from one random shake, which found nothing lower by over 0.02 eV. No other reconstruction was tried, whatever the real face does.", "method": {"r²SCAN+rVV10": "Plane-wave PAW in the DFT code, with a cutoff of 510 eV (the middle of a smooth one), 3 × 3 k-points centred on Γ, Gaussian smearing of 0.15 eV extrapolated to zero, and a dipole correction. Spin is collinear, with a free moment. Each site and saddle is converged to 0.03 eV/Å on DFT's own forces, and each saddle's DFT curvature along its path is negative or nearly zero, unless a doubt says otherwise. Forces had an SCF tolerance of 1e-6 eV an atom, which is looser than the default. Each energy had the default, and the program's search for lower electronic states.", "PBEsol": "Converged in the same way at its own lattice constant (+0.1%), with a cutoff of 420 eV. Its points began at r²SCAN+rVV10's, and it had no search of its own for other sites or paths.", "RPBE": "Converged in the same way at its own lattice constant (+3.2%), with a cutoff of 420 eV. Its points began at r²SCAN+rVV10's, and it had no search of its own for other sites or paths.", "search": "The learned potential PET-OMat-S v1.0.0, corrected to this case's 26 r²SCAN+rVV10 points, proposed the structures. From 18 unlike places it found 5 sites and traced 3 paths between sites, and 1 exchange with one surface atom, of which DFT followed the lowest if it came within about 0.6 eV of the hops. Every energy here is DFT's, but which sites a saddle joins, and the stability of each point in other directions, rest on that corrected potential.", "left_out": "The energies have no zero-point or thermal part, and no spin–orbit coupling. The cell is neutral, and the surface has no defects but those named."}, "known_errors": ["Against 5 measured barriers along steps, r²SCAN+rVV10's median error is 35% (0.27 eV), and against 10 measured Ehrlich–Schwoebel barriers it is 0.15 eV (120% of their mean size), with 0.68 eV the worst. PBEsol's are 39% and 136%, and RPBE's 30% and 98%. Always guessing the median measured value would err by 18% and 0.05 eV (44%), so both miss our marks. It was noticed afterwards that one measured descent probably counts from a trap at the step's brink. Counted so, r²SCAN+rVV10's median error falls to 0.10 eV (85%), which still misses. Real steps have kinks, at which descent can be easier. On flat faces, mostly of metals, r²SCAN+rVV10's barriers have a median error of 26% against 87 measurements, which misses our mark of 20%.", "Against 26 measured adsorption energies of metal atoms, nearly all on metals, r²SCAN+rVV10's median error is 26% (0.53 eV; always guessing the measured median gives 15%), and it binds too strongly in 21. That misses our mark of 10%.", "A harder search from other starts, begun on another potential, was made for 7 random cases of this sort (1 slower one had not ended, and may do worse). It changed none of 27 barriers by over 0.03 eV, and 1 more had a value in only one of the searches. Rearranged structures are only met by chance, and it met one over 0.1 eV below the usual search's lowest in none of those cases.", "In 4 random cases at steps, one more layer with a finer k-mesh and more vacuum changed barriers by a mean of 0.02 eV (4% of their mean size) and at most 0.05 eV, and adsorption energies by a mean of 0.01 eV (1% or less of their mean size) and at most 0.01 eV. It changed one case's Ehrlich–Schwoebel barriers by more, from +0.09 to -0.06 eV by a hop, and from -0.07 to -0.16 by exchange. Wider terraces weren't tried. "], "meanings": "An adsorption energy is from the clean slab and the free atom, and is negative where the atom binds. The terrace's hop runs along the step, between the first and second rows behind the edge's own. A barrier for descending counts from the lowest site at the brink, or from the terrace's if the brink has none. An Ehrlich–Schwoebel barrier is the descent's saddle less that of the terrace's hop. In an exchange the adatom takes the place of an atom of the edge, and pushes it out to the step's foot. Exchange on the terrace and along the foot isn't covered, though on some (100) faces it is the terrace's easier move.", "energies_eV": {"barrier for hopping on the terrace": {"r²SCAN+rVV10": 0.039, "PBEsol": 0.04, "RPBE": 0.032}, "barrier for hopping along the step's foot": {"r²SCAN+rVV10": 0.195, "PBEsol": 0.237, "RPBE": 0.201}, "barrier for descending by a hop": {"r²SCAN+rVV10": 0.592, "PBEsol": 0.641, "RPBE": 0.522}, "Ehrlich–Schwoebel barrier, by a hop": {"r²SCAN+rVV10": 0.598, "PBEsol": 0.634, "RPBE": 0.506}, "barrier for descending by exchange": {"r²SCAN+rVV10": 0.541, "PBEsol": 0.469, "RPBE": 0.405}, "Ehrlich–Schwoebel barrier, by exchange": {"r²SCAN+rVV10": 0.547, "PBEsol": 0.462, "RPBE": 0.389}, "energy at the step's foot, from the terrace": {"r²SCAN+rVV10": -0.59, "PBEsol": -0.669, "RPBE": -0.514}, "adsorption energy at the step's foot": {"r²SCAN+rVV10": -3.007, "PBEsol": -3.242, "RPBE": -2.424}}, "agreement_between_methods": ["The barrier for hopping along the step's foot spans 0.042 eV among these 3 methods, or 20% of their mean size.", "The adsorption energy at the step's foot spans 0.818 eV among these 3 methods, or 28% of their mean size.", "Of descent by a hop and descent by exchange, descent by exchange is lower in r²SCAN+rVV10, PBEsol and RPBE.", "They agree on the sign of each energy that more than one of them gives."], "rates_per_second": {"about": "At 25, 100, 250 and 400 °C, for crossing one copy of that saddle from the site that its barrier counts from, by transition-state theory with no tunnelling or recrossing. Every method takes r²SCAN+rVV10's prefactors, which treat the adatom alone, on a held slab, as a quantum harmonic oscillator. The prefactors haven't been checked against measurements, and an error of 0.1 eV in a barrier changes a rate 49-fold at 25 °C and 5.6-fold at 400 °C.", "hopping on the terrace": {"prefactor": "1.2e12, 1.2e12, 1.2e12, 1.2e12 (from vibrations of 1.3, 2.5 and 5.4 THz at the site, and 2.7 and 5.4 THz across the saddle)", "note": "The barrier is under 3 kT from 25 °C in r²SCAN+rVV10, PBEsol and RPBE. The motion is then no longer by separate hops, and the rate is only a scale.", "r²SCAN+rVV10": "2.7e11, 3.7e11, 5.2e11, 6.3e11", "PBEsol": "2.6e11, 3.6e11, 5.1e11, 6.2e11", "RPBE": "3.6e11, 4.6e11, 6.1e11, 7.1e11", "fastest_over_slowest": "1.4, 1.3, 1.2, 1.1"}, "hopping along the step's foot": {"prefactor": "3.0e12, 3.0e12, 3.0e12, 3.0e12 (from vibrations of 2.7, 4.0 and 5.1 THz at the site, and 3.4 and 5.3 THz across the saddle)", "r²SCAN+rVV10": "1.5e9, 7.1e9, 4.0e10, 1.0e11", "PBEsol": "3.0e8, 1.9e9, 1.6e10, 5.1e10", "RPBE": "1.2e9, 5.9e9, 3.5e10, 9.5e10", "fastest_over_slowest": "5.1, 3.7, 2.5, 2.1"}, "descending by a hop": {"prefactor": "1.8e12, 1.8e12, 1.8e12, 1.8e12 (from vibrations of 1.8, 2.4 and 5.4 THz at the site, and 2.6 and 4.9 THz across the saddle)", "r²SCAN+rVV10": "1.8e2, 1.9e4, 3.6e6, 6.8e7", "PBEsol": "2.7e1, 4.1e3, 1.2e6, 2.9e7", "RPBE": "2.8e3, 1.6e5, 1.7e7, 2.3e8", "fastest_over_slowest": "1.0e2, 40, 14, 7.8"}, "descending by exchange": {"prefactor": "1.2e12, 1.2e12, 1.2e12, 1.2e12 (assumed to be that for hopping on the terrace, so these rates may be tenfold off or more)", "r²SCAN+rVV10": "8.9e2, 6.1e4, 7.6e6, 1.1e8", "PBEsol": "1.5e4, 5.7e5, 3.8e7, 3.8e8", "RPBE": "1.8e5, 4.2e6, 1.6e8, 1.2e9", "fastest_over_slowest": "2.0e2, 69, 20, 10"}}, "sites_and_saddles_in_r²SCAN+rVV10": {"terrace site": {"nearest_neighbours_A": "2 Cu at 2.49, 1 Cu at 2.65", "distance_beyond_the_edge's_row_A": -3.88, "height_over_the_edge's_row_A": 2.1, "most_displaced_atom_of_the_slab": "Cu, by 0.07 Å", "adatom's_Bader_charge_e": 0.53, "adatom's_Hirshfeld_moment_muB": 4.6, "cell's_moment_muB": 4.85, "change_in_the_work_function_eV": -0.68, "atoms_around_the_adatom_A": "Cr 0.00 0.00 0.00; Cu -1.29 -0.02 -2.13; Cu 1.30 -0.02 -2.13; Cu 0.00 -2.10 -1.61; Cu 0.00 2.08 -2.41; Cu -2.51 -2.11 -1.61; Cu 2.51 -2.11 -1.61; Cu -2.52 2.11 -2.47; Cu 2.52 2.11 -2.47"}, "saddle on the terrace": {"energy_over_the_terrace_site_eV": 0.039, "nearest_neighbours_A": "1 Cu at 2.47, 1 Cu at 2.48, 1 Cu at 2.81", "distance_beyond_the_edge's_row_A": -3.17, "height_over_the_edge's_row_A": 2.1, "most_displaced_atom_of_the_slab": "Cu, by 0.10 Å", "adatom's_Bader_charge_e": 0.53, "adatom's_Hirshfeld_moment_muB": 4.61, "cell's_moment_muB": 4.84, "change_in_the_work_function_eV": -0.7, "adatom's_rough_share_of_the_motion_along_the_path": 0.97, "atoms_around_the_adatom_A": "Cr 0.00 0.00 0.00; Cu 0.53 0.71 -2.30; Cu -0.78 -1.48 -1.84; Cu 1.73 -1.39 -1.72; Cu -1.98 0.67 -2.15; Cu 3.02 0.69 -2.19; Cu 0.50 -3.51 -1.42; Cu -0.75 2.80 -2.61; Cu -3.28 -1.43 -1.77; Cu 0.50 -1.17 -3.95"}, "site at the brink": {"energy_over_the_terrace_site_eV": 0.046, "nearest_neighbours_A": "2 Cu at 2.50, 1 Cu at 2.60", "distance_beyond_the_edge's_row_A": -1.55, "height_over_the_edge's_row_A": 2.09, "most_displaced_atom_of_the_slab": "Cu, by 0.06 Å", "adatom's_Bader_charge_e": 0.51, "adatom's_Hirshfeld_moment_muB": 4.62, "cell's_moment_muB": 4.81, "change_in_the_work_function_eV": -0.73, "atoms_around_the_adatom_A": "Cr 0.00 0.00 0.00; Cu -1.28 0.17 -2.14; Cu 1.29 0.17 -2.14; Cu 0.00 -1.93 -1.74; Cu 0.00 2.26 -2.48; Cu -2.50 -1.91 -1.71; Cu 2.51 -1.91 -1.72"}, "saddle of the descent by a hop": {"energy_over_the_terrace_site_eV": 0.638, "nearest_neighbours_A": "2 Cu at 2.49", "distance_beyond_the_edge's_row_A": 1.06, "height_over_the_edge's_row_A": 1.83, "most_displaced_atom_of_the_slab": "Cu, by 0.04 Å", "adatom's_Bader_charge_e": 0.43, "adatom's_Hirshfeld_moment_muB": 4.9, "cell's_moment_muB": 5.13, "change_in_the_work_function_eV": -0.7, "adatom's_rough_share_of_the_motion_along_the_path": 0.97, "atoms_around_the_adatom_A": "Cr 0.00 0.00 0.00; Cu 1.27 0.68 -2.02; Cu -1.28 0.68 -2.02; Cu 0.00 2.77 -2.30; Cu 1.26 -1.27 -3.56; Cu -1.26 -1.27 -3.56; Cu 0.00 0.87 -4.09"}, "saddle of the descent by exchange": {"energy_over_the_terrace_site_eV": 0.587, "nearest_neighbours_A": "1 Cu at 2.46, 1 Cu at 2.51, 1 Cu at 2.55, 1 Cu at 2.83", "distance_beyond_the_edge's_row_A": -0.6, "height_over_the_edge's_row_A": 1.56, "most_displaced_atom_of_the_slab": "Cu, by 1.25 Å, with its neighbours 1 Cu at 2.25, 1 Cu at 2.36, 1 Cr at 2.46, 1 Cu at 2.60, 1 Cu at 2.63 Å", "adatom's_Bader_charge_e": 0.52, "adatom's_Hirshfeld_moment_muB": 4.41, "cell's_moment_muB": 4.7, "change_in_the_work_function_eV": -0.45, "adatom's_rough_share_of_the_motion_along_the_path": 0.26, "atoms_around_the_adatom_A": "Cr 0.00 0.00 0.00; Cu -0.60 -2.02 -1.27; Cu 1.20 1.25 -1.81; Cu -1.34 1.24 -1.78; Cu 2.32 -0.87 -1.35; Cu -2.62 -0.80 -1.30; Cu 1.16 -0.72 -3.45; Cu -1.30 -0.72 -3.41; Cu -0.06 3.32 -2.18; Cu -0.07 1.45 -3.91"}, "site at the step's foot": {"energy_over_the_terrace_site_eV": -0.59, "nearest_neighbours_A": "1 Cu at 2.56, 2 Cu at 2.58, 2 Cu at 2.66", "distance_beyond_the_edge's_row_A": 2.37, "height_over_the_edge's_row_A": 0.14, "most_displaced_atom_of_the_slab": "Cu, by 0.04 Å", "adatom's_Bader_charge_e": 0.59, "adatom's_Hirshfeld_moment_muB": 4.36, "cell's_moment_muB": 4.69, "change_in_the_work_function_eV": -0.33, "atoms_around_the_adatom_A": "Cr 0.00 0.00 0.00; Cu 0.00 -1.80 -1.82; Cu 1.28 0.35 -2.21; Cu -1.28 0.35 -2.21; Cu -1.25 2.27 -0.58; Cu 1.25 2.27 -0.58; Cu 2.50 -1.77 -1.77; Cu -2.51 -1.77 -1.77; Cu 0.00 2.50 -2.68"}, "saddle along the step's foot": {"energy_over_the_terrace_site_eV": -0.395, "nearest_neighbours_A": "1 Cu at 2.45, 1 Cu at 2.63, 1 Cu at 2.66, 1 Cu at 2.67", "distance_beyond_the_edge's_row_A": 2.67, "height_over_the_edge's_row_A": 0.13, "most_displaced_atom_of_the_slab": "Cu, by 0.14 Å", "adatom's_Bader_charge_e": 0.59, "adatom's_Hirshfeld_moment_muB": 4.46, "cell's_moment_muB": 4.77, "change_in_the_work_function_eV": -0.37, "adatom's_rough_share_of_the_motion_along_the_path": 0.94, "atoms_around_the_adatom_A": "Cr 0.00 0.00 0.00; Cu -0.01 0.67 -2.36; Cu -0.01 2.55 -0.66; Cu 1.25 -1.48 -1.82; Cu -1.26 -1.48 -1.82; Cu 2.50 0.63 -2.19; Cu -2.51 0.64 -2.19; Cu 2.49 2.55 -0.63; Cu -2.50 2.55 -0.63; Cu -0.01 -3.59 -1.41; Cu 1.26 2.80 -2.74; Cu -1.27 2.80 -2.74; Cu -0.01 -1.16 -4.02"}}, "clean_surface": {"work_function_eV": {"r²SCAN+rVV10": 4.75, "PBEsol": 4.77, "RPBE": 4.43}}, "free_atom": {"moment_muB": {"r²SCAN+rVV10": 6.0, "PBEsol": 6.0, "RPBE": 6.0}}, "run_times": ["r²SCAN+rVV10 relaxation of a bulk metal in the DFT code (1 atoms): 8 s on 8 vCPUs (AMD EPYC).", "r²SCAN+rVV10 relaxation of a clean slab (80 atoms): 405 s on 16 vCPUs (AMD EPYC).", "search for sites and paths on the learned potential PET-OMat-S v1.0.0 (81 atoms): 152 s on 8 vCPUs (AMD EPYC).", "r²SCAN+rVV10 single points that steer the search in the DFT code, 6 runs (81 atoms): 18 to 28 s each on one H100.", "search for sites and paths on the learned potential PET-OMat-S v1.0.0, corrected to the DFT points so far, 3 runs (81 atoms): 89 to 161 s each on 8 vCPUs (Intel Xeon).", "r²SCAN+rVV10 points that settle a minimum, and its search for lower states, in the DFT code, 4 runs (81 atoms): 35 to 40 s each on one H100.", "r²SCAN+rVV10 points that settle a saddle, and its search for lower states, in the DFT code, 4 runs (81 atoms): 40 to 51 s each on one H100.", "r²SCAN+rVV10 single point of a clean slab, with the search for lower states, in the DFT code (80 atoms): 692 s on 16 vCPUs (Intel Xeon).", "r²SCAN+rVV10 states of a free atom in the DFT code (1 atoms): 31 s on 8 vCPUs (AMD EPYC).", "r²SCAN+rVV10 single points for the adatom's vibrations in the DFT code, 6 runs (81 atoms): 40 to 60 s each on one H100.", "PBEsol relaxation of a bulk metal in the DFT code (1 atoms): 7 s on 8 vCPUs (AMD EPYC).", "PBEsol relaxation of a clean slab, 2 runs (80 atoms): 28 to 211 s each on 16 vCPUs (AMD EPYC).", "PBEsol single point of a clean slab, with the search for lower states, in the DFT code (80 atoms): 246 s on 16 vCPUs (AMD EPYC).", "PBEsol states of a free atom in the DFT code (1 atoms): 10 s on 8 vCPUs (AMD EPYC).", "PBEsol points that settle a minimum, and its search for lower states, in the DFT code, 3 runs (81 atoms): 33 to 48 s each on one H100.", "PBEsol points that settle a saddle, and its search for lower states, in the DFT code, 4 runs (81 atoms): 30 to 51 s each on one H100.", "RPBE relaxation of a bulk metal in the DFT code (1 atoms): 6 s on 8 vCPUs (AMD EPYC).", "RPBE relaxation of a clean slab, 2 runs (80 atoms): 34 to 251 s each on 16 vCPUs (AMD EPYC).", "RPBE single point of a clean slab, with the search for lower states, in the DFT code (80 atoms): 239 s on 16 vCPUs (AMD EPYC).", "RPBE states of a free atom in the DFT code (1 atoms): 10 s on 8 vCPUs (AMD EPYC).", "RPBE points that settle a minimum, and its search for lower states, in the DFT code, 3 runs (81 atoms): 28 to 34 s each on one H100.", "RPBE points that settle a saddle, and its search for lower states, in the DFT code, 4 runs (81 atoms): 33 to 48 s each on one H100."]}